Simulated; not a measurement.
{"formula": "Sm2Ta2O7Cl2", "space_group": "C2/m", "property": "effective masses", "method": {"name": "r²SCAN without spin–orbit coupling or phonons, as the bare bands' conductivity masses, averaged over each edge's carriers at 300 K", "program": "Our DFT code and BoltzTraP2 26.3.1", "known_error": "We have no test with 4f electrons in the core, and in our tests against HSE06 with spin–orbit coupling, r²SCAN's mean masses were 8% off for the electrons of 12 semiconductors and 13% off for the holes of nine, which were mostly too light."}, "notes": ["A carrier's mass is the harmonic mean over directions.", "The distance to the next band is the least at one k-point, among the states within 0.1 eV of the edge.", "Spin–orbit coupling on its heavy atoms can change the masses markedly.", "Real 4f levels, which are left out, can lie within the gap, and then take the place of a band edge.", "Values are capped at 50 mₑ. A heavier mass is only rough, and the interpolation's noise can make it far too light.", "Coordinates of k are in the reciprocal axes of the conventional cell.", "The remaining notes are on the crystal's structure and ground state.", "Sm is calculated as trivalent, with its 4f electrons held in the core, so their moment and levels are left out. Its PAW file is pslibrary's, regenerated with an added f projector that was set by agreement with VASP.", "Sm's empty 4f level may really lie below the conduction band, and narrow the gap.", "The gap in r²SCAN is usually too narrow, unless a real 4f level lies inside it.", "The ground state's values with spin–orbit coupling are our DFT code's without it, plus the changes that VASP finds in r²SCAN, since our DFT code can't add it with our PAW files that hold 4f electrons in the core."], "structure": {"cell": {"a": 15.309, "b": 3.902, "c": 6.87, "beta": 113.84}, "sites": [["Sm", "4i", 0.3071, 0, 0.3369], ["Ta", "4i", 0.0348, 0, 0.2994], ["O", "2a", 0, 0, 0], ["O", "4i", 0.0819, 0, 0.6547], ["O", "4i", 0.1761, 0, 0.4333], ["O", "4i", 0.4532, 0, 0.6592], ["Cl", "4i", 0.3211, 0, 0.9342]], "relaxed_in": "r²SCAN", "starting_structure": "a calculated one from the Materials Project"}, "values": {"electron_mass_mₑ": 2.6, "electron_masses_by_direction_mₑ": {"along b": 1.1, "at 2° from c": 3.9, "at 2° from the normal to the bc plane": "over 50"}, "electron_density_of_states_mass_mₑ": 4.1, "effective_density_of_conduction_states_at_300_K_per_cm3": 2.1e+20, "conduction_bottom_at": "zone-boundary point k = (1, 0, 0)", "distance_to_the_next_conduction_band_eV": 0.19, "hole_mass_mₑ": 2.7, "hole_masses_by_direction_mₑ": {"along b": 1.7, "at 8° from [10−1]": 2.6, "at 27° from the normal to the ab plane": 8.1}, "hole_density_of_states_mass_mₑ": 7.1, "effective_density_of_valence_states_at_300_K_per_cm3": 4.7e+20, "valence_top_at": "zone-boundary point k = (1, 0, −0.5)", "distance_to_the_next_valence_band_eV": 0.07}, "ground_state": {"method": "r²SCAN", "program": "our DFT code", "energy_above_hull_meV_per_atom": 0, "magnetic_order_without_4f_moments": "none"}, "notes_on_the_results": {"notes": ["Electrons, whose edge lies at the zone-boundary point k = (1, 0, 0): 1.14 mₑ along b, 3.88 at 2° from c and 69 at 2° from the normal to the bc plane, with a harmonic mean of 2.61. Their density-of-states mass, with all bands and valleys, is 4.11 mₑ. At the edge's own wavevector, the next band lies 0.29 eV higher. Among the states within 0.1 eV of the edge, that vertical distance falls to about 0.19 eV."]}, "run_times": {"this_property": ["Our DFT code, r²SCAN single point with band energies, 5 runs (13 atoms, 48 k-points): from 6 s (bands at 85 k-points) to 14 s (bands at 285 k-points) on 16 vCPUs (AMD EPYC), summing to 55 s.", "Our DFT code, r²SCAN single point with band energies (13 atoms, 48 k-points, bands at 1 k-point): 5 s on 4 vCPUs (AMD EPYC).", "BoltzTraP2, band interpolation and Boltzmann transport (13 atoms, 6 bands, 601 irreducible k-points): 9 s on 4 vCPUs (Intel Xeon).", "Together these used 16 vCPU-minutes."]}}